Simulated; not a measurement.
{"formula": "BiSbTe3", "space_group": "R3m", "property": "piezoelectric response", "method": {"name": "r²SCAN+rVV10, from the Berry phases and stresses of strained cells, the Born charges and the vibrations at Γ, at 0 K, with the response to a field in r²SCAN", "program": "dft", "known_error": "In our tests of r²SCAN on three crystals like wurtzite, d₃₃ was 2 to 20% from the measured one, and a soft crystal's coefficients, or those whose electrons' and atoms' parts largely cancel, can be much further off."}, "notes": ["The coefficients are the independent ones of one domain, in Voigt's notation, with x along a and y in the plane of a and b. e is for a held strain, and d for a free crystal.", "The remaining notes are on the crystal's structure and ground state.", "Without spin–orbit coupling, the gap in r²SCAN+rVV10 of a compound of Pb, Bi or Po can be far wider than the real one, as it is in PbTe and Bi₂Te₃.", "With spin–orbit coupling a gap in r²SCAN+rVV10 is usually too narrow, so it needn't be nearer the real one than the gap without."], "caution": "Some of these results are doubtful; see the notes after them.", "values": {"largest_longitudinal_e_C_per_m2": 0.51, "largest_longitudinal_d_pC_per_N": 7.4, "largest_shear_d_pC_per_N": 14.3, "size_of_hydrostatic_d_pC_per_N": 3.9, "largest_longitudinal_g_mV_m_per_N": 24.8, "largest_thickness_coupling_k2_percent": 0.3, "largest_shear_thickness_coupling_k2_percent": 0.5, "largest_clamped_film_e31f_C_per_m2": 0.36, "largest_harvesting_figure_GPa": 0.1, "e_C_per_m2": {"e15": 0.3, "e22": 0.37, "e31": 0.02, "e33": 0.15}, "d_pC_per_N": {"d15": 10.1, "d22": 5.0, "d31": -0.9, "d33": 5.8}, "elastic_constants_GPa": {"C11": 73.0, "C12": 19.2, "C13": 18.6, "C33": 32.5, "C44": 19.5, "C14": -10.2}}, "structure": {"cell": {"a": 4.338, "c": 31.257}, "sites": [["Bi", "3a", 0, 0, 0], ["Sb", "3a", 0, 0, 0.2046], ["Te", "3a", 0, 0, 0.3893], ["Te", "3a", 0, 0, 0.6006], ["Te", "3a", 0, 0, 0.8181]], "relaxed_in": "r²SCAN+rVV10", "starting_structure": "a calculated one from the Materials Project"}, "ground_state": {"method": "r²SCAN+rVV10", "program": "dft", "energy_above_hull_meV_per_atom": 2, "magnetic_order": "none"}, "notes_on_the_results": {"notes": ["The longitudinal e is largest in size along (x, y, z) = (0.00, 0.92, 0.39), at +0.51 C/m². Of that, +0.03 comes from the electrons with the atoms held, and +0.48 from the atoms' shifts, to which the vibration at 64 cm⁻¹ (47% Te, 34% Sb and 19% Bi, by kinetic energy) gives +0.87.", "A plate's most nearly longitudinal thickness vibration has a coupling k² of up to 0.3%, with the plate's normal along (x, y, z) = (0.00, 0.58, 0.81). Along it, the static permittivity with the cell held is 66.5, and the stiffness against stretching is 55 GPa. A shear thickness vibration's k² is up to 0.5%, with the normal along a.", "In a film that its substrate holds in the plane, the transverse coefficient e₃₁,f, which is the charge on its faces for a stretch in the plane, is up to 0.36 C/m² in size, with the film's normal along (x, y, z) = (0.00, 0.90, 0.44). The harvesting figure e₃₁,f²/ε is up to 0.1 GPa, with the normal along (x, y, z) = (0.00, −0.41, 0.91), where the film's relative permittivity is 46.6.", "In size, the largest longitudinal d is 7.4 pC/N, along (x, y, z) = (0.00, 0.86, 0.50). The largest voltage coefficient g of a plate with electrodes on its faces, which is d over the free crystal's permittivity, both along its normal, is 24.8 mV m/N, along c. The largest shear coefficient of any cut is 14.3 pC/N in size, with the field along a, and the shear in a plane that contains the field. The hydrostatic coefficient, which is the polarisation that an equal pressure on all sides gives, is 3.9 pC/N in size. For a field along the polar axis, in whichever sense gives the larger result, the least of the three principal strain coefficients is −0.9 pC/N.", "Spin–orbit coupling closes the gap in r²SCAN+rVV10, so these values, which leave it out, may be far off."]}, "run_times": {"this_property": ["r²SCAN+rVV10 finite-difference Γ-point phonons with their ground state (5 atoms, 338 k-points): 1.7 min on 16 vCPUs (AMD EPYC).", "r²SCAN DFPT permittivity and Born charges with their ground state (5 atoms, 338 k-points, 2,704-point k-mesh for the field's response in a reduced basis): 20 min on 16 vCPUs (AMD EPYC).", "r²SCAN+rVV10 single point with Berry-phase polarisation, 5 runs (5 atoms, 11×11×11 k-mesh): 29 to 74 s each on 16 vCPUs, summing to 4.0 min.", "Together these used 6.8 vCPU-hours."]}}